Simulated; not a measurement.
{"fragment": "HCO", "formula": "CHO", "face": "NiSi(010)", "about": "Part of a network of reactions for the thermal atomic layer deposition of NiSi on itself. The slab was cut from the crystal at rev-vdW-DF2's lattice (a = 5.156, b = 3.364, c = 5.600 Å), and is 6.7 Å thick, with its lowest 40% of atoms held and Ni and Si outermost. In rev-vdW-DF2 its surface energy is 16% above that of the lowest face that was tried, (111), at chemical potentials midway between those of the film's equilibria with its two neighbouring solids. In rev-vdW-DF2's tests of this slab with Cl, CO and an adatom, a finer k-mesh than the energies' moved an energy of adsorption by up to 0.01 eV (0.9%), a wider cell (where the site was the same) by 0.05 eV (3.9%), and more held layers by 0.03 eV (2.3%), where the percentages are of those energies' mean size. Large adsorbates in the wide cell also shift the top atoms sideways, by up to 0.5 Å, which those tests don't cover. ", "method": "Plane-wave PAW DFT. rev-vdW-DF2 made the structures and vibrations, from starts that learned potentials proposed, and r²SCAN+rVV10, optB88-vdW and RPBE are single points on those structures. optB88-vdW is close kin to rev-vdW-DF2, so their agreement shows little, and RPBE has no dispersion, so it binds large fragments too weakly. A star marks what is adsorbed. Each fragment is alone in its cell on a clean face, where a film that grows is crowded and rough. Energies are electronic, with no zero-point energy unless they say so. The slab is Ni40Si40, with its lowest 32 atoms held, in a cell of 1.16 nm² by 22.5 Å, with a dipole correction. Its k-mesh is 2×2 shifted for structures and 3×3 shifted for energies, which are extrapolated from a Gaussian smearing of 0.2 eV. Each energy had a search for lower electronic states. rev-vdW-DF2's also tested for a magnet, and the other methods have spin only where it found one. Free molecules and solids were relaxed in rev-vdW-DF2 too, in cells and meshes of their own, and each method has one cutoff for them and the slab. Atoms count as bonded within 1.22 times the sum of their covalent radii plus 0.1 Å, and hollows of different stacking aren't told apart. Wavenumbers are with the slab held still, so by the reduced mass the stretch of a bond to one of its atoms is too low, by up to about half where that atom is much the lighter.", "search": "The learned potential PET-MAD relaxed 40 starts, which were made by docking it at random sites. It then tried 16 changes to the lowest. Another learned potential relaxed 96 more starts. DFT relaxed 3 of the proposed structures.", "known_errors": ["Against 9 binding energies of H, O and small molecules on Ru, Rh and Ir, derived from measurements, the mean absolute error was 0.33 eV (29% of the mean size) in rev-vdW-DF2, 0.49 (43%) in r²SCAN+rVV10, 0.33 (29%) in optB88-vdW and 0.29 (25%) in RPBE. In rev-vdW-DF2, all of them were too strong. RPBE's error is mostly that of NH₃ and two alkanes, which it binds too weakly or not at all. In rev-vdW-DF2, 7 differences between them of over 0.2 eV (0.61 on average) were 25% off, and 100% had the right sign. So rev-vdW-DF2 missed our pass mark (0.2 eV and 25%, with differences under 50% off and 85% right in sign). Trends between faces are barely tested. No measured case had a halogen, a precursor or a large ligand, or was on Mo or a compound.", "A random 75 early fragments were searched again, about three times as hard and from another seed. In rev-vdW-DF2 that found a state over 0.1 eV lower (3% of a mean formation energy) in 6 of them, by at most 0.8 eV. The larger ones among them had had about 50 to 65 starts on PET-MAD, where later ones have 112."], "first_starts_that_became_something_else_on_PET-MAD": {"CO* + H*": 3}, "formation_energy_eV": {"reaction": "CH4(g) + H2O(g) → HCO* + 2.5 H2(g)", "rev-vdW-DF2": 0.72, "r²SCAN+rVV10": 0.7, "optB88-vdW": 0.66, "RPBE": 1.42, "range": "0.76 eV, 87% of their mean size (0.06 eV without RPBE)", "signs": "agree"}, "in_rev-vdW-DF2": {"bonded": "C to 1 Ni and 1 Si; O to 1 Si", "bonds_to_the_slab_Å": {"C1–Si(s)": [1.86], "C1–Ni(s)": [2.11], "O3–Si(s)": [1.69]}, "own_bonds_Å": {"C1–H2": 1.1, "C1–O3": 1.38}, "bader_charge_e": -1.53, "bader_charges_e": {"C1": -0.27, "H2": 0.07, "O3": -1.32}, "work_function_eV": {"clean": 5.01, "with_it": 4.99}, "d_band_centre_of_the_bonded_atoms_when_clean_eV": -1.77, "largest_move_of_a_slab_atom_Å": 0.12, "poses_and_their_eV_above_it_on_the_structures_mesh": [["C to 1 Ni and 1 Si; O to 1 Si", 0.0], ["C to 1 Ni and 2 Si; O to 1 Si", 0.26], ["C to 1 Si; O to 1 Si", 0.31]], "structure_Å": "C1 0.00 0.00 1.33; H2 0.48 -0.09 2.32; O3 -1.09 0.85 1.40; Si(s) 0.13 -1.36 0.08; Ni(s) 1.56 0.43 -0.03; Si(s) -1.95 1.28 0.01"}, "run_times": ["a search for a fragment's poses with the learned potential PET-MAD (83 atoms): 200 s on 16 vCPUs (AMD EPYC).", "relaxations with a learned potential, and not DFT (83 atoms): 8 s on one shared H100.", "rev-vdW-DF2 relaxation of a slab, 4 runs (80 to 83 atoms): 40 to 222 s each on 16 vCPUs (AMD EPYC, Intel Xeon).", "rev-vdW-DF2 single point on a slab, with a search for lower electronic states, 3 runs (80 to 83 atoms): 25 to 689 s each on 16 vCPUs (AMD EPYC, Intel Xeon).", "r²SCAN+rVV10 single point on a slab, with a search for lower electronic states, 2 runs (80 to 83 atoms): 155 to 243 s each on 16 vCPUs (Intel Xeon).", "optB88-vdW single point on a slab, with a search for lower electronic states, 2 runs (80 to 83 atoms): 48 to 513 s each on 16 vCPUs (Intel Xeon).", "RPBE single point on a slab, with a search for lower electronic states, 2 runs (80 to 83 atoms): 28 to 45 s each on 16 vCPUs (AMD EPYC, Intel Xeon).", "rev-vdW-DF2 force constants of an adsorbate by finite differences in the DFT code (83 atoms): 452 s on 16 vCPUs (Intel Xeon)."]}